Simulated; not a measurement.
{"formula": "In2NpI4Br2", "space_group": "C2/m", "property": "refractive index and optical absorption", "method": {"name": "r²SCAN+rVV10 by independent particles, moved to HSE06's gap, without excitons, local fields, phonons or spin–orbit coupling", "program": "dft", "known_error": "In our test on PbTe, whose gap spin–orbit coupling nearly closes, this method falsely made it a solar cell of 28% efficiency."}, "notes": ["In a magnet one shift for all transitions is crude, and those within an ion's own shell, which colour many such crystals, are missing. With Np, spin–orbit coupling could lower the edge by anything from almost nothing to about 1.2 eV, and no value from this spectrum is corrected for that. If p, d or f levels of Np and I form a band edge, spin–orbit coupling mixes them, which can brighten a weak or forbidden transition, though not one that parity forbids, and can shrink the spread between polarisations. r²SCAN+rVV10 misplaces the f levels of Np, so the transitions from or to them are unreliable.", "Spin–orbit coupling, which is left out, splits a partly filled f shell, and may change the gap and this spectrum markedly.", "The onsets share the error of HSE06's gap. We have no test on such magnets, and in our tests on four magnetic dioxides of actinides HSE06 missed the measured gap by 0.3 eV on average.", "Coordinates of k are in the reciprocal axes of the conventional cell.", "The remaining notes are on the crystal's structure and ground state.", "A partly filled 5f shell has several states in r²SCAN, and a calculation can end in one that is up to 0.1 eV per atom above the lowest, with another gap and another ranking of the magnetic orders.", "The ground state's moments on neptunium are the spins alone, without the orbital moments that spin–orbit coupling brings. The real moments on neptunium, and their order, may be quite different, or they may vanish.", "r²SCAN puts the filled 5f levels of neptunium too high and the empty ones too low, so the real gap may be much wider than r²SCAN's, as it was by 1.5 to 2 eV in our tests of three dioxides.", "The ground state's two gaps alone don't show whether spin–orbit coupling has inverted the bands.", "With spin–orbit coupling a gap in r²SCAN+rVV10 is usually too narrow, unless the bands are inverted, so it needn't be nearer the real one than the gap without.", "r²SCAN+rVV10 can choose the wrong magnetic order, or give one to a crystal that really has none."], "caution": "Some of these results are doubtful; see the notes after them.", "structure": {"cell": {"a": 13.268, "b": 8.166, "c": 6.729, "beta": 101.42}, "sites": [["In", "4i", 0.3063, 0, 0.7828], ["Np", "2a", 0, 0, 0], ["I", "8j", 0.1041, 0.256, 0.7917], ["Br", "4i", 0.1635, 0, 0.3154]], "relaxed_in": "r²SCAN+rVV10", "starting_structure": "a calculated one from the Alexandria database"}, "values": {"refractive_index_at_long_wavelengths": 2.27, "electronic_permittivity": 5.15, "refractive_index_at_589_nm": 2.57, "refractive_index_at_589_nm_by_polarisation": {"at 39° from c": 2.49, "along b": 2.5, "at 50° from a": 2.73}, "birefringence_at_long_wavelengths": 0.082, "birefringence_at_589_nm": 0.239, "abbe_number": null, "onset_of_direct_absorption_at_1_per_μm_eV": 1.99, "onset_above_band_gap_eV": 0.17, "onset_of_direct_absorption_at_10_per_μm_eV": 2.57, "direct_absorption_at_589_nm_per_μm": 2.5, "efficiency_of_an_ideal_solar_cell_0.5_μm_thick_by_direct_absorption_percent": 21.1}, "ground_state": {"method": "r²SCAN+rVV10", "program": "dft", "energy_above_hull_meV_per_atom": 126, "magnetic_order": "ferromagnetic", "kind_of_order_is_decided_in_this_method": false}, "notes_on_the_results": {"notes": ["Spin–orbit coupling takes much of r²SCAN+rVV10's gap, so this spectrum, which lacks it, may be far from the real one.", "Every transition is moved up by 0.77 eV, which makes the least direct gap 1.82 eV, as in HSE06. That is also its band gap.", "The transition across r²SCAN+rVV10's least direct gap, at the zone-boundary point k = (0.5, 0.5, −0.5), is forbidden or nearly so: its Kane energy 2|p|²/m is under 0.01 eV. The first transition at that point whose mean Kane energy is 1 eV or more lies 2.31 eV higher.", "Some polarisation reaches 1 per μm at 1.94 eV, and at 2.11 eV all of them do, a spread of 0.17 eV. The first polarisation lies at 28° from c and the last along b, 90° apart.", "Up to 9 eV, the mean ε₂, smoothed by 0.1 eV, has peaks of 1.7 at 2.6 eV and 8.4 at 5.9 eV.", "Light of 589 nm lies above the direct gap, so the index there is the real part of a complex one, which we haven't tested and which can change fast with the wavelength. The mean index rises by 0.0113 from 656 to 486 nm, for an Abbe number of 139.3, which doesn't count, since the crystal absorbs at or near those wavelengths.", "Sunlight (AM1.5G) offers 19.2 mA/cm² above the band gap of 1.82 eV, of which a film 500 nm thick on a mirror, with no reflection at its front, absorbs 15.1. With only the radiative loss of a perfect absorber with that gap, a film's efficiency would be 21.1%.", "The remaining notes are on the crystal's structure and ground state.", "The crystal's relaxation moved far from the starting structure.", "The magnetic order is undecided, since the lowest states are too close to rank with confidence.", "The gap depends on the order: in r²SCAN+rVV10 and on the same k-points, another state, with opposed spins and no net moment, has a gap that is 0.07 eV wider.", "Spin–orbit coupling takes the ground state's largest spin moment from 3.02 to 0.82 μB."]}, "run_times": {"this_property": ["HSE06 single point with band energies, 2 runs (9 atoms, 3×3×3 k-mesh, bands at 6 k-points, spin-polarised): 3.1 to 4.3 min each on 16 vCPUs (Intel Xeon).", "PBEsol+U single point, 3 runs (9 atoms, 9 k-points, spin-polarised): 8 to 59 s each on 4 vCPUs (Intel Xeon), summing to 85 s.", "PBEsol+U search for the lowest filling of the orbitals (9 atoms, 9 k-points, spin-polarised, light settings): 85 s on 4 vCPUs (Intel Xeon).", "r²SCAN+rVV10 single point with independent-particle optics, 2 runs (9 atoms, 120 k-points, spin-polarised): 2.6 min (1 k-point for the optics, 29 empty bands) and 6.5 min (72 empty bands, k·p interpolation between the k-points) on 16 vCPUs (Intel Xeon).", "Together these used 4.6 vCPU-hours."]}}